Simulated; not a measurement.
{"formula": "CsBi(SeO4)2", "space_group": "R-3", "property": "phonon spectrum", "method": {"name": "harmonic phonons by finite displacements in r²SCAN", "program": "The DFT code for the forces and phonopy 4.13 for the dynamical matrices, with our own scripts for the force constants, their interpolation and the sums", "known_error": "In our tests of r²SCAN on insulators without moments, the highest optical frequency at Γ, without any longitudinal shift, was typically 1.3% from the measured one (91 crystals) and the entropy at 298 K 1.2% (62), with nine in ten within about 6 and 4%, but one soft polar mode was 30% too low. Those tests had phonopy's usual interpolation, and not this one, which hasn't been tested against measurement. It's least sure for the softest sound waves, which it can make too stiff or too soft, and so for the displacements, above all in layers, chains or molecules."}, "notes": ["The force constants are from frozen waves at 4 distinct wavevectors, on a superlattice that is at least 10 Å across. One further wave was calculated apart, and the interpolation doesn't use it.", "The LO–TO splitting is from Born charges and ε∞ found by perturbation theory with r²SCAN.", "The sums over the modes are given whether or not the crystal survives to each temperature, and leave out anharmonicity and thermal expansion.", "An instability between the calculated wavevectors could be missed, as could a weak one to a uniform strain.", "The Debye temperature is that of a Debye spectrum with the same mean frequency, and can lie far from the usual one, which rests on the sound waves.", "Wavevectors q are in the reciprocal axes of the conventional cell.", "The vibrations are calculated without spin–orbit coupling, which can shift them with such heavy atoms.", "The remaining notes are on the crystal's structure and ground state.", "With spin–orbit coupling a gap in r²SCAN is usually too narrow, so it needn't be nearer the real one than the gap without."], "caution": "Some of these results are doubtful; see the notes after them.", "structure": {"cell": {"a": 5.341, "c": 26.951}, "sites": [["Cs", "3a", 0, 0, 0], ["Bi", "3b", 0, 0, 0.5], ["Se", "6c", 0, 0, 0.24], ["O", "6c", 0, 0, 0.3], ["O", "18f", 0.0027, 0.2931, 0.2187]], "relaxed_in": "r²SCAN", "starting_structure": "a calculated one from the Alexandria database"}, "values": {"has_imaginary_modes": null, "highest_frequency_cm-1": 959, "optical_frequencies_at_gamma_cm-1": [3, 3, 50, 73, 73, 86, 86, 94, 108, 119, 119, 148, 148, 219, 255, 307, 307, 327, 327, 377, 400, 405, 405, 417, 417, 766, 766, 813, 814, 814, 842, 919, 959], "frequencies_at_zone_boundary_cm-1": {"q = (0, 0, 3/2)": [6, 6, 25, 43, 43, 54, 62, 62, 87, 87, 98, 111, 120, 120, 144, 144, 236, 255, 309, 309, 326, 326, 400, 406, 406, 407, 417, 417, 766, 766, 814, 814, 834, 842, 958, 959], "q = (0, 1/2, 1)": [6, 22, 31, 49, 55, 62, 67, 67, 82, 90, 92, 101, 116, 132, 141, 153, 214, 222, 310, 317, 327, 332, 376, 378, 414, 422, 423, 435, 774, 781, 818, 818, 830, 884, 928, 930], "q = (1/2, 0, 1/2)": [15, 37, 43, 48, 53, 55, 62, 74, 86, 87, 92, 101, 113, 135, 142, 148, 216, 222, 311, 317, 325, 331, 377, 380, 414, 422, 428, 430, 774, 782, 816, 817, 831, 885, 926, 930]}, "dispersion_cm-1": {"(ζ, 0, 0)": {"ζ = 0": [0, 0, 0, 3, 10, 50, 73, 74, 86, 86, 94, 108, 119, 148, 148, 178, 219, 255, 307, 320, 327, 327, 377, 400, 405, 417, 417, 427, 766, 813, 814, 814, 842, 864, 919, 959], "ζ = 3/4*": [21, 27, 31, 43, 50, 57, 62, 74, 89, 91, 92, 102, 126, 136, 142, 155, 217, 231, 313, 319, 324, 327, 376, 386, 413, 417, 421, 435, 774, 787, 807, 815, 842, 864, 935, 945], "ζ = 3/2": [6, 22, 31, 49, 55, 62, 67, 67, 82, 90, 92, 101, 116, 132, 141, 153, 214, 222, 310, 317, 327, 332, 376, 378, 414, 422, 423, 435, 774, 781, 818, 818, 830, 884, 928, 930]}, "(ζ, ζ, 0)": {"ζ = 0": [0, 0, 0, 3, 10, 50, 73, 74, 86, 86, 94, 108, 119, 148, 148, 178, 219, 255, 307, 320, 327, 327, 377, 400, 405, 417, 417, 427, 766, 813, 814, 814, 842, 864, 919, 959], "ζ = 1/3*": [26, 38, 42, 45, 58, 61, 70, 70, 74, 96, 97, 99, 125, 129, 137, 152, 213, 213, 317, 318, 321, 333, 376, 376, 413, 424, 429, 429, 782, 794, 794, 831, 831, 875, 926, 926], "ζ = 1/2": [6, 22, 31, 49, 55, 62, 67, 67, 82, 90, 92, 101, 116, 132, 141, 153, 214, 222, 310, 317, 327, 332, 376, 378, 414, 422, 423, 435, 774, 781, 818, 818, 830, 884, 928, 930]}, "(0, 0, ζ)": {"ζ = 0": [0, 0, 0, 3, 3, 64, 73, 73, 86, 86, 98, 108, 119, 119, 148, 148, 236, 255, 307, 307, 327, 327, 400, 405, 405, 407, 417, 417, 766, 766, 814, 814, 834, 842, 958, 959], "ζ = 3/4*": [5, 5, 17, 28, 28, 60, 69, 69, 86, 86, 98, 109, 120, 120, 146, 146, 236, 255, 308, 308, 327, 327, 400, 405, 405, 407, 417, 417, 766, 766, 814, 814, 834, 842, 958, 959], "ζ = 3/2": [6, 6, 25, 43, 43, 54, 62, 62, 87, 87, 98, 111, 120, 120, 144, 144, 236, 255, 309, 309, 326, 326, 400, 406, 406, 407, 417, 417, 766, 766, 814, 814, 834, 842, 958, 959]}}, "density_of_states": {"bin_width_cm-1": 50, "percent_of_modes": [12, 19, 11, 2, 5, 0, 11, 6, 11, 0, 0, 0, 0, 0, 0, 6, 8, 3, 5, 0]}, "mean_frequency_cm-1": 340, "mean_frequency_by_element_cm-1": {"Cs": 52, "Bi": 89, "Se": 325, "O": 411}, "debye_temperature_of_the_mean_frequency_K": 652, "widest_gap_cm-1": 326, "branch_groups": [{"branches": 16, "range_cm-1": [0, 178], "kinetic_energy_percent": {"O": 45, "Se": 20, "Cs": 19, "Bi": 17}}, {"branches": 2, "range_cm-1": [213, 255], "kinetic_energy_percent": {"O": 74, "Bi": 14, "Se": 13}}, {"branches": 4, "range_cm-1": [307, 333], "kinetic_energy_percent": {"O": 96}}, {"branches": 6, "range_cm-1": [373, 440], "kinetic_energy_percent": {"O": 79, "Se": 20}}, {"branches": 6, "range_cm-1": [766, 885], "kinetic_energy_percent": {"O": 85, "Se": 15}}, {"branches": 2, "range_cm-1": [919, 959], "kinetic_energy_percent": {"O": 80, "Se": 20}}], "zero_point_energy_meV_per_atom": 63.2, "vibrational_free_energy_meV_per_atom": {"50 K": 62, "100 K": 57, "200 K": 39, "298 K": 14, "600 K": -102, "1000 K": -309}, "vibrational_entropy_J_per_K_mol_atoms": {"50 K": 5.8, "100 K": 12.2, "200 K": 21.7, "298 K": 28.8, "600 K": 43.6, "1000 K": 55.6}, "isochoric_heat_capacity_J_per_K_mol_atoms": {"50 K": 7.3, "100 K": 11.4, "200 K": 16.3, "298 K": 19.1, "600 K": 22.9, "1000 K": 24.1}, "isochoric_specific_heat_at_298_K_J_per_g_K": 0.365, "mean_on_site_force_constant_N_per_m": {"Cs": 26, "Bi": 164, "Se": 919, "O": 242}, "rms_displacement_along_one_axis_at_298_K_Å": null, "rms_displacement_along_one_axis_at_0_K_Å": null, "rms_displacement_by_axis_at_298_K_Å": null}, "ground_state": {"method": "r²SCAN", "program": "dft", "energy_above_hull_meV_per_atom": 0, "magnetic_order": "none"}, "notes_on_the_results": {"notes": ["For the interpolation, each force constant, apart from the dipoles' part, which is summed by Ewald's method, is shared among its pair's periodic images, with weights that fall as the seventh power of their distance, and the shares are then adjusted to meet Born and Huang's conditions of rotational invariance and zero stress. That leaves the modes at the superlattice's own wavevectors as they were calculated.", "Calculated apart, the lowest mode is 18 cm⁻¹ at q = (1/4, 1/4, 3/4), where the interpolation gives 23.", "The mode of 3 cm⁻¹ at Γ is within the calculation's noise of zero, and so might be imaginary.", "The optical frequencies at Γ are without the shift of the longitudinal modes, which takes none above the highest.", "The zone's boundary is listed only where a wave doubles the cell. The softest mode there has 41% of its kinetic energy on Bi, 39% on O and 20% on Se, and moves the atoms mostly perpendicular to c. O moves furthest.", "A mode at Γ or on the zone's boundary is too soft, beside the calculation's noise, to be sure of its frequency or that it's real, so the displacements are unsettled and may be far off, and the sums at 50 to 200 K are less sure than the rest.", "The dispersion's lines are in the reciprocal axes of the conventional cell, and run from Γ up to the wave that doubles the primitive cell. A point with * is interpolated, which is least sure for the lowest branches, and can make a real mode imaginary, or an imaginary one real. At ζ = 0 the longitudinal modes have their shift for that direction.", "The remaining notes are on the crystal's structure and ground state.", "Without spin–orbit coupling, a wide gap in r²SCAN of an oxide of Bi is typically within about 10% of the measured edge of absorption."]}, "run_times": {"this_property": ["r²SCAN single point, 2 runs (12 atoms): 15 s (128 k-points) and 15 s (48 k-points) on 4 vCPUs (Intel Xeon).", "r²SCAN single point, 78 runs: from 5 s (12 atoms, 128 k-points) to 51 s (48 atoms, 12 k-points) on 16 vCPUs, summing to 32 min.", "r²SCAN DFPT permittivity and Born charges with their ground state (12 atoms, 49 k-points, further k-points of its own for the field's response): 6 s on 16 vCPUs (AMD EPYC).", "phonopy, phonon spectrum and thermal properties from given force constants (12 atoms): 6 s on 4 vCPUs (AMD EPYC).", "phonopy, phonon spectrum and thermal properties from given force constants (12 atoms): 20 s on 1 vCPU (Intel Xeon).", "phonopy, phonon density of states from given force constants (12 atoms): 9 s on 1 vCPU (Intel Xeon).", "phonopy, phonon dispersion from given force constants (12 atoms): 1 s on 1 vCPU (Intel Xeon).", "Together these used 8.6 vCPU-hours."]}}